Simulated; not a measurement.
{"material": "amorphous SiO₂/largely crystalline HfO₂ with an oxide layer of 50% Gd and 50% Sm", "family": "dipole layers between amorphous silica and largely crystalline hafnia", "design": {"dopant": "Sm", "codopant": "Gd", "share": 50}, "added_cations_1e14_per_cm2": {"Gd": 3.63, "Sm": 3.63}, "method": "Learned potentials made this structure. NEP89 quenched the two films, and PET-MAD relaxed them, and then, with every mass set to 25 u, melted the middle of the stack at 5000 K, held it at 3200 K for 4.5 ps, cooled it to 1400 K in 9 ps and then to 100 K, and relaxed it. r²SCAN in VASP at 420 eV (PAW, Γ point, dipole correction) then relaxed it for up to 12 steps, towards 0.12 eV/Å. Atoms tagged 0 stayed where the potentials put them, and those tagged 2 moved as one body. A threshold shift is the vacuum step of a blank, which is the same stack with a layer of HfO₂, less this stack's. The learned potential is poor for open 4f shells, so it melted Y in place of Gd, and only the DFT relaxation tells the two apart. There Gd is trivalent, with its 4f electrons held in the core, so their levels are left out of the gap. The learned potential is poor for open 4f shells, so it melted Y in place of Sm, and only the DFT relaxation tells the two apart. There Sm is trivalent, with its 4f electrons held in the core, so their levels are left out of the gap. Our DFT code has no PAW file of Eu, Gd or Yb with 4f in the core, so VASP calculated these cells. The undoped ones are our DFT code's.", "check_against_measurements": "This method missed its check: for six elements, differences between mean shifts were 0.32 V off, where 0.25 was allowed and predicting no change gives 0.44. That supports a large change's direction, and not its size. The other quantities are unchecked. Measured with Gd alone, in other stacks: about −0.35 V from a cap of unknown dose, though +0.11 V without the gate's silicon overlayer (Caraveo-Frescas et al., Applied Physics Letters, 2012). No measured shift was compared for Sm.", "limits": "There is no silicon channel, gate metal or fixed charge, and the layer was put at the interface by hand. The potentials have no explicit long-range electrostatics. PET-MAD's energies favour large dipoles more than r²SCAN's do, so it probably exaggerates differences between layers. The slab's free faces can set its gap. The melt's height is fixed by an assumed volume for each oxide, which the added thickness mostly repeats.", "note": "This is one small glass. Its step scatters from glass to glass by 0.6 to 1.2 V, depending on the layer, so only the mean of many is a prediction. A state's shares are of its weight inside VASP's PAW spheres, and another division would give other shares.", "caution": "Some of these results are doubtful; see the notes after them.", "zero_of_the_shifts": "The blank only adds HfO₂ to HfO₂, which should shift nothing, yet its vacuum step lies 0.26 ± 0.05 V from that of the stack with no layer, for an unknown cause. So the zero of these shifts is unsure by about that much, and those from the blank were mostly more negative than the measured ones.", "threshold_shift_of_all_cells_V": {"mean": -0.564, "standard_error": 0.083, "cells": 127, "mean_from_the_stack_with_no_layer": -0.296}, "r2SCAN": {"vacuum_step_hafnia_less_silica_eV": -2.399, "slab_gap_eV": 4.101, "highest_filled_state_shares": {"Si": 0.01, "O": 0.97, "Hf": 0.0, "Gd": 0.01, "Sm": 0.01}, "lowest_empty_state_shares": {"Si": 0.0, "O": 0.12, "Hf": 0.87, "Gd": 0.0, "Sm": 0.0}, "threshold_shift_V": 0.094, "largest_force_left_eV_per_angstrom": 0.095, "dopants": {"Gd": {"effective_coordination_number": 5.05, "oxygen_bond_angstrom": 2.28, "share_of_its_oxygens_on_Si": 0.68, "share_of_its_oxygens_on_Hf": 0.42}, "Sm": {"effective_coordination_number": 6.38, "oxygen_bond_angstrom": 2.382, "share_of_its_oxygens_on_Si": 0.46, "share_of_its_oxygens_on_Hf": 0.62}}, "Si_O_Si_bridges": 39, "oxygens_on_one_Si": 18, "O_O_bonds": 0}, "structure_from_the_learned_potentials": {"cell_angstrom": [10.5, 10.5, 29.0], "elements": "Si O Si Si Si O O Si O O Si O O O O O Si O Si O O O O Si O Si Si O O O O Si O O O Si Si Si O O O Si Si Si Si O Si O O O O O O Si O O Si O O O O O O O O O Si O O Si O O Hf Hf O O O O Hf O Hf O O O O O O O Hf O O O O Hf Hf O O O Hf Hf O O Hf Hf O O O Hf O O O O O O O Hf Hf O Hf O O O O O O O O Hf O Hf O Hf Hf O O Hf O Hf O Hf O Hf Hf O O Gd Gd O O O O Sm Gd O O Sm O O O O Sm O Gd Sm", "tags": "00010100000110000111010101100011010000111011011010101100001101001110101121222121112211121121222212212221221122112221221111221112121121122122111111111111111111111111", "positions_angstrom": [[4.517, 4.554, 6.19], [3.075, 4.313, 6.884], [4.161, 9.939, 6.208], [7.42, 7.983, 12.491], [8.043, 7.101, 6.273], [4.119, 0.484, 10.249], [4.951, 3.144, 5.534], [3.866, 0.668, 8.688], [1.1, 3.578, 8.55], [8.564, 9.489, 8.639], [5.426, 1.963, 6.551], [10.3, 9.8, 10.707], [9.762, 0.295, 13.058], [9.339, 2.092, 8.279], [1.422, 2.11, 6.443], [8.844, 5.83, 5.677], [1.598, 0.598, 7.024], [7.055, 9.4, 13.35], [4.63, 3.586, 12.625], [8.403, 7.267, 13.568], [9.036, 8.365, 6.335], [3.612, 6.453, 11.542], [6.899, 2.22, 7.116], [6.59, 9.727, 14.943], [2.257, 0.732, 8.502], [5.193, 6.117, 11.19], [8.708, 9.757, 10.275], [7.51, 6.721, 7.771], [4.508, 1.939, 7.905], [8.569, 0.456, 6.382], [8.937, 2.573, 14.521], [10.46, 3.202, 14.494], [5.689, 4.797, 7.297], [4.125, 4.407, 16.311], [2.621, 10.382, 5.988], [6.006, 6.187, 8.07], [9.541, 4.578, 6.392], [8.461, 1.982, 6.897], [1.119, 9.124, 13.11], [5.648, 6.228, 9.646], [8.94, 4.699, 12.577], [9.264, 9.726, 7.172], [2.539, 5.724, 12.585], [5.036, 5.822, 16.269], [1.624, 3.633, 6.997], [7.938, 0.561, 10.834], [0.532, 10.277, 12.099], [5.227, 0.574, 5.736], [6.083, 7.12, 12.129], [0.638, 4.596, 6.133], [1.122, 5.345, 11.845], [5.017, 7.252, 7.349], [1.77, 0.749, 11.666], [3.413, 0.808, 11.689], [9.304, 4.631, 8.026], [4.519, 5.859, 5.199], [5.155, 7.275, 5.722], [0.322, 10.137, 7.216], [0.912, 2.32, 15.438], [5.769, 3.095, 13.665], [6.736, 7.377, 5.338], [3.842, 6.951, 16.324], [4.384, 8.617, 5.301], [4.37, 9.854, 7.847], [0.475, 3.142, 12.953], [9.946, 3.608, 10.502], [10.352, 4.281, 11.944], [8.979, 3.137, 5.875], [3.97, 10.308, 12.796], [10.008, 3.449, 8.911], [10.378, 4.718, 15.127], [5.152, 9.221, 15.341], [3.701, 2.823, 22.28], [2.004, 6.452, 19.629], [8.944, 1.412, 21.795], [3.703, 1.451, 23.755], [1.954, 3.941, 21.978], [5.419, 2.978, 18.272], [0.202, 2.826, 22.276], [7.246, 2.641, 20.065], [5.567, 1.302, 19.518], [1.817, 7.579, 17.956], [5.45, 1.412, 21.794], [3.699, 6.711, 23.726], [0.146, 2.291, 20.177], [0.203, 7.83, 20.011], [7.276, 7.87, 20.132], [1.956, 9.198, 21.966], [5.471, 6.628, 19.567], [0.142, 7.67, 16.013], [7.202, 4.271, 23.799], [1.699, 2.378, 18.241], [3.698, 4.269, 23.801], [0.205, 8.081, 22.247], [5.45, 5.419, 23.364], [8.95, 3.938, 21.984], [1.69, 4.88, 17.875], [3.708, 9.507, 23.785], [8.954, 0.156, 23.372], [0.097, 8.793, 17.738], [5.45, 3.939, 21.989], [0.204, 4.271, 23.793], [7.204, 8.078, 22.251], [3.449, 3.618, 18.117], [0.201, 6.711, 23.718], [5.447, 6.666, 21.772], [3.624, 2.537, 20.058], [8.966, 6.502, 19.671], [5.459, 9.196, 21.969], [1.954, 6.671, 21.768], [3.948, 0.083, 19.339], [9.082, 5.058, 18.153], [7.199, 1.453, 23.756], [0.206, 9.508, 23.785], [0.204, 1.452, 23.746], [8.777, 1.266, 19.771], [3.706, 8.078, 22.248], [7.199, 6.711, 23.727], [7.247, 4.024, 18.297], [6.578, 0.646, 17.74], [8.83, 7.803, 18.105], [9.009, 2.518, 18.141], [8.946, 6.667, 21.769], [7.208, 9.508, 23.79], [0.274, 5.218, 20.059], [3.646, 7.73, 20.076], [3.573, 1.802, 16.741], [1.953, 5.419, 23.357], [1.544, 10.267, 18.337], [7.199, 2.825, 22.282], [9.225, 10.292, 18.52], [7.342, 9.218, 18.457], [8.951, 5.419, 23.359], [6.07, 5.886, 15.063], [7.15, 5.384, 19.849], [5.457, 0.157, 23.373], [1.958, 1.414, 21.793], [0.124, 3.811, 18.673], [8.954, 9.196, 21.967], [1.957, 0.157, 23.371], [5.907, 5.661, 17.697], [2.217, 1.068, 19.756], [1.754, 0.916, 16.516], [5.616, 8.22, 18.251], [5.416, 4.559, 11.577], [5.421, 2.455, 15.782], [9.8, 8.867, 14.461], [7.252, 3.519, 16.328], [2.298, 6.686, 13.87], [2.563, 9.737, 15.853], [7.83, 9.385, 15.97], [1.622, 6.11, 15.955], [7.846, 1.353, 12.795], [10.381, 10.351, 16.214], [6.788, 0.876, 14.832], [8.51, 1.189, 16.376], [3.922, 2.327, 11.934], [3.366, 4.45, 13.21], [7.117, 0.022, 20.076], [3.768, 5.283, 19.358], [8.018, 5.029, 14.509], [8.088, 8.451, 11.094], [3.303, 8.77, 14.053], [3.659, 8.894, 17.635]]}, "structure_after_r2SCAN": {"cell_angstrom": [10.5, 10.5, 29.0], "elements": "Si O Si Si Si O O Si O O Si O O O O O Si O Si O O O O Si O Si Si O O O O Si O O O Si Si Si O O O Si Si Si Si O Si O O O O O O Si O O Si O O O O O O O O O Si O O Si O O Hf Hf O O O O Hf O Hf O O O O O O O Hf O O O O Hf Hf O O O Hf Hf O O Hf Hf O O O Hf O O O O O O O Hf Hf O Hf O O O O O O O O Hf O Hf O Hf Hf O O Hf O Hf O Hf O Hf Hf O O Gd Gd O O O O Sm Gd O O Sm O O O O Sm O Gd Sm", "tags": "00010100000110000111010101100011010000111011011010101100001101001110101121222121112211121121222212212221221122112221221111221112121121122122111111111111111111111111", "positions_angstrom": [[4.517, 4.554, 6.19], [3.075, 4.313, 6.884], [4.161, 9.939, 6.208], [7.405, 7.995, 12.419], [8.043, 7.101, 6.273], [4.106, 0.451, 10.251], [4.951, 3.144, 5.534], [3.866, 0.668, 8.688], [1.1, 3.578, 8.55], [8.564, 9.489, 8.639], [5.426, 1.963, 6.551], [10.273, 9.895, 10.626], [9.722, 0.34, 12.992], [9.339, 2.092, 8.279], [1.422, 2.11, 6.443], [8.844, 5.83, 5.677], [1.598, 0.598, 7.024], [6.977, 9.379, 13.257], [4.586, 3.6, 12.515], [8.37, 7.286, 13.507], [9.036, 8.365, 6.335], [3.627, 6.477, 11.443], [6.899, 2.22, 7.116], [6.585, 9.668, 14.864], [2.257, 0.732, 8.502], [5.208, 6.135, 11.154], [8.685, 9.771, 10.235], [7.51, 6.721, 7.771], [4.508, 1.939, 7.905], [8.569, 0.456, 6.382], [8.834, 2.666, 14.254], [10.401, 3.147, 14.374], [5.689, 4.797, 7.297], [4.064, 4.304, 16.194], [2.621, 10.382, 5.988], [6.006, 6.187, 8.07], [9.541, 4.578, 6.392], [8.461, 1.982, 6.897], [1.148, 9.19, 12.927], [5.679, 6.227, 9.634], [9.078, 4.835, 12.514], [9.264, 9.726, 7.172], [2.55, 5.738, 12.457], [5.01, 5.696, 16.119], [1.624, 3.633, 6.997], [7.844, 0.541, 10.746], [0.492, 10.38, 12.005], [5.227, 0.574, 5.736], [6.047, 7.175, 12.081], [0.638, 4.596, 6.133], [1.202, 5.299, 11.654], [5.017, 7.252, 7.349], [1.711, 0.869, 11.572], [3.344, 0.963, 11.606], [9.304, 4.631, 8.026], [4.519, 5.859, 5.199], [5.155, 7.275, 5.722], [0.322, 10.137, 7.216], [0.57, 2.1, 15.408], [5.659, 2.882, 13.487], [6.736, 7.377, 5.338], [3.879, 6.864, 16.194], [4.384, 8.617, 5.301], [4.37, 9.854, 7.847], [0.568, 3.164, 12.903], [9.931, 3.531, 10.502], [10.423, 4.282, 11.866], [8.979, 3.137, 5.875], [3.919, 10.62, 12.838], [10.008, 3.449, 8.911], [10.422, 4.6, 15.114], [5.118, 9.226, 15.262], [3.689, 2.696, 22.088], [2.006, 6.342, 19.452], [8.932, 1.285, 21.602], [3.691, 1.324, 23.562], [1.942, 3.814, 21.786], [5.389, 2.868, 18.116], [0.19, 2.7, 22.083], [7.216, 2.526, 19.907], [5.556, 1.188, 19.345], [1.813, 7.485, 17.805], [5.438, 1.286, 21.602], [3.687, 6.584, 23.533], [0.131, 2.19, 20.007], [0.19, 7.724, 19.836], [7.284, 7.766, 19.964], [1.944, 9.071, 21.774], [5.469, 6.519, 19.387], [0.068, 7.532, 15.915], [7.19, 4.144, 23.606], [1.66, 2.291, 18.076], [3.686, 4.142, 23.608], [0.192, 7.954, 22.054], [5.438, 5.292, 23.172], [8.938, 3.811, 21.791], [1.696, 4.784, 17.814], [3.695, 9.38, 23.592], [8.942, 0.03, 23.18], [0.085, 8.658, 17.62], [5.437, 3.812, 21.796], [0.192, 4.144, 23.601], [7.192, 7.951, 22.058], [3.421, 3.514, 17.991], [0.189, 6.584, 23.526], [5.435, 6.539, 21.58], [3.583, 2.455, 19.892], [8.935, 6.392, 19.498], [5.447, 9.069, 21.777], [1.942, 6.544, 21.576], [3.923, 0.013, 19.24], [9.049, 4.949, 18.01], [7.187, 1.326, 23.563], [0.194, 9.382, 23.592], [0.191, 1.325, 23.553], [8.753, 1.155, 19.604], [3.694, 7.952, 22.056], [7.187, 6.584, 23.534], [7.216, 3.909, 18.161], [6.488, 0.517, 17.584], [8.816, 7.689, 17.95], [8.974, 2.436, 18.028], [8.934, 6.54, 21.576], [7.196, 9.381, 23.597], [0.244, 5.123, 19.904], [3.645, 7.607, 19.908], [3.5, 1.659, 16.597], [1.941, 5.292, 23.164], [1.548, 10.179, 18.163], [7.187, 2.698, 22.089], [9.236, 10.182, 18.39], [7.35, 9.12, 18.273], [8.939, 5.292, 23.167], [5.965, 5.742, 14.853], [7.126, 5.283, 19.688], [5.444, 0.03, 23.181], [1.945, 1.288, 21.6], [0.098, 3.723, 18.53], [8.942, 9.069, 21.775], [1.945, 0.03, 23.178], [5.913, 5.54, 17.521], [2.191, 0.991, 19.579], [1.696, 0.783, 16.371], [5.667, 8.089, 18.094], [5.47, 4.602, 11.588], [5.391, 2.309, 15.664], [9.894, 8.791, 14.306], [7.24, 3.419, 16.213], [2.22, 6.74, 13.681], [2.487, 9.655, 15.606], [7.799, 9.278, 15.889], [1.675, 6.029, 15.817], [7.674, 1.396, 12.666], [10.394, 10.152, 16.111], [6.818, 0.803, 14.738], [8.636, 1.167, 16.158], [3.778, 2.524, 11.637], [3.384, 4.51, 13.172], [7.107, -0.075, 19.888], [3.786, 5.189, 19.18], [8.073, 5.081, 14.476], [8.132, 8.443, 11.059], [3.341, 8.803, 13.803], [3.709, 8.874, 17.435]]}, "notes_on_the_results": {"known_limit": "Where our DFT code holds a lanthanide's 4f shell in the core, it uses pslibrary's PAW files with an added f projector. That projector was set by agreement with VASP, so a repeat in VASP isn't wholly independent. "}, "run_times": ["melt and quench of 2 cells with the learned potential PET-MAD, 64 runs (164 atoms): 3,923 to 6,856 s each on 4 vCPUs (AMD EPYC).", "r²SCAN relaxation in VASP, 127 runs (164 atoms): 1,276 to 7,498 s each on 16 vCPUs (AMD EPYC, Intel Xeon).", "HSE06 single point in VASP, 4 runs (164 atoms): 1,474 to 2,266 s each on 16 vCPUs (AMD EPYC)."]}